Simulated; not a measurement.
{"formula": "InGaO3", "space_group": "R-3", "property": "point defect", "of": {"defect": "N on O's site"}, "method": {"name": "r²SCAN supercell at one k-point, searched from several starting structures in PBEsol, relaxed in VASP, given its energies by single points in our DFT code, corrected for its size, and set against HSE06's band edges", "program": "VASP 6.6.1 for the supercells' structures, with our DFT code for their energies, our DFT code for the band edges and the permittivity, and pydefect 0.10.1 for the correction", "known_error": "Twenty-four acceptors' levels were 0.26 eV from measured ones on average, and mostly too deep; formation energies were 0.5 eV off for Schottky and Frenkel pairs, nearly all in halides, and a like calculation of neutral oxygen vacancies was 0.8 eV off. All those tests but the oxygen vacancies' had VASP's energies for the supercells, and not our DFT code's. The cells weren't relaxed again in our DFT code, which would usually change the energies only slightly. A capture's relaxation and emission peak are more sensitive to that."}, "notes": ["Charges from +3 to −1 were calculated, in a supercell of 80 atoms whose images lie 10.5 Å apart. There, at one mean-value k-point, away from Γ, VASP relaxed 19 defect structures with PBEsol, and then, with r²SCAN, the best at each charge that the defect held. A relaxation stops, often at its first step in the second functional, once it is predicted to gain under 4 meV more in the first or 8 meV in the second, and that gain is counted. One that runs out of steps may have up to 50 meV left. The size correction (after Kumagai and Oba) uses a static permittivity of 12.1 to 16.2 by axis.", "No charge more positive than +3 was calculated, though it may reach one, so a level may be missing, and the formation energy too high. Only the nearest neighbours are listed, so longer bonds may be left out. HSE06 often makes so wide a gap too narrow, by a few tenths of an eV or, in the widest, by over 2 eV, so levels may lie further from one edge or both than is given, and one just inside the true gap may be missed. The edges' error also passes into the formation energies of charged states, and of those with a shallow or localised carrier.", "The remaining notes are on the crystal's structure and ground state.", "The gap of an oxide of Zn, Cd, In or tetravalent Sn in r²SCAN is often half the real one."], "caution": "Some of these results are doubtful; see the notes after them.", "structure": {"cell": {"a": 5.226, "c": 14.113}, "sites": [["In", "6c", 0, 0, 0.1382], ["Ga", "6c", 0, 0, 0.3504], ["O", "18f", 0.0223, 0.3797, 0.9216]], "relaxed_in": "r²SCAN", "starting_structure": "a calculated one from the Alexandria database"}, "values": {"host_band_gap_eV": 3.42, "stable_charges": null, "transition_levels": [{"charges": "+3/+2", "above_valence_band_eV": null, "below_conduction_band_eV": null}, {"charges": "+2/0", "above_valence_band_eV": null, "below_conduction_band_eV": null}, {"charges": "0/-1", "above_valence_band_eV": 2.24, "below_conduction_band_eV": 1.18}], "formation_energy_with_fermi_level_at_valence_band_top_eV": {"+3": null, "+2": -0.04, "+1": null, "0": 2.94, "-1": 5.18}, "formation_energy_with_fermi_level_in_mid_gap_eV": 2.94, "growth_for_these_energies": {"favours_the_defect": "most", "chemical_potentials_from_elements_at_0_K_eV": {"N": -1.03, "O": -3.07}, "in_equilibrium_with": ["the phases into which the crystal would decompose, in its place", "N₂ gas at 1000 K and 1 bar", "solid Ga₂O₃ from the Materials Project", "solid InO from Alexandria"]}, "unpaired_electrons": {"+3": null, "+2": 1, "0": 1, "-1": 0}, "capture_of_a_carrier": {"charge_before": -1, "captures": "hole", "zero_phonon_line_eV": 2.24, "relaxation_energy_eV": 0.91, "mean_phonon_energy_meV": 49, "huang_rhys_factor": 18.6, "classical_barrier_to_nonradiative_capture_eV": 0.49, "emission_peak_if_radiative_eV": 1.33, "emission_width_at_300_K_eV": 0.58}}, "ground_state": {"method": "r²SCAN", "program": "our DFT code", "energy_above_hull_meV_per_atom": 44, "magnetic_order": "none"}, "notes_on_the_results": {"notes": ["Aligned by the mean electrostatic potential, HSE06's valence-band top lies 0.77 eV below r²SCAN's, and its conduction-band bottom 0.21 eV above r²SCAN's, whose gap is 2.44 eV with the supercell's settings. Unless it is said below, a deep level stays put while those edges move, so its depth changes by that edge's shift.", "The formation energies and levels are from single points in our DFT code with r²SCAN, at the same k-point, on the structures that VASP relaxed: the perfect cell's and the defect's at charges of +3, +2, +1, 0 and −1. The elements' energies are our DFT code's too, as the chemical potentials are. The structures, the spins, the orbitals that decide which states count and the relaxation that follows a capture are VASP's. So are r²SCAN's own gap and band edges above, and the energy by which the perfect crystal traps a carrier, which therefore compares only roughly with the energies here.", "A charge between +2 and 0 may be stable too.", "At a charge of −1, it has 2 Ga at 1.91 to 1.97 Å and 2 In at 2.07 to 2.17 Å, where O had 2 Ga at 1.95 to 2.07 Å and 2 In at 2.11 to 2.27 Å. At a charge of 0, with one unpaired electron and 73% of the atoms' spin on one N, it has 2 Ga at 1.96 to 2.09 Å and 2 In at 2.12 to 2.33 Å, where O had 2 Ga at 1.95 to 2.07 Å and 2 In at 2.11 to 2.27 Å. At a charge of +2, with one unpaired electron and 61% of the atoms' spin on one N, it has 1 O at 1.40 Å, 1 In at 2.11 Å and 1 Ga at 2.12 Å, where O had 2 Ga at 1.95 to 2.07 Å and 2 In at 2.11 to 2.27 Å (of which 1 In is now 2.53 Å away and 1 Ga is now 3.32 Å away), and lies 1.1 Å off the site, and one O atom has moved 0.7 Å towards the defect's site. At a charge of +3, it has 2 O at 1.44 to 1.49 Å and 1 In at 2.21 Å, where O had 2 Ga at 1.95 to 2.07 Å and 2 In at 2.11 to 2.27 Å (of which 1 In is now 3.13 Å away and 2 Ga are now 2.24 to 3.86 Å away), and lies 1.6 Å off the site.", "These energies put the crystal 42 meV per atom above its competing phases of other formulas, so it is taken as level with them, which narrows the chemical potentials' range or fixes them.", "At a charge of −1 the defect can capture a hole from the valence-band top, which frees 2.24 eV. The atoms then move, by 2.2 amu^½ Å in mass-weighted distance, and give 0.91 eV to phonons, so the emission peaks at 1.33 eV. Of that relaxation, 0.30 eV is the correction for the cell's size, mostly for the ions' polarisation beyond it. The motion and its forces are only those within the cell. By the forces that set off that motion, the phonons' mean energy is 49 meV, and so the Huang–Rhys factor is 19. That makes the band 0.50 eV wide at half its height in the cold, and 0.58 eV at 300 K. The two states' parabolas cross 0.49 eV up, which is the classical barrier to capture without light. Any error in HSE06's gap passes into these energies. Stiff modes rule the phonons' mean energy, so the Huang–Rhys factor is a lower bound. The hole is taken from its band's edge, though by this method it first traps itself in this crystal, by 0.46 eV, which would lower the zero-phonon line by as much. In our tests in GaN, this method's emission peaks were 0.15 to 0.9 eV too low.", "N₂ and O₂ are taken as no richer than at 1000 K and 1 bar, and all else is at 0 K. With the Fermi level near enough to the valence-band top its energy is below zero, so it would form until it had pushed the Fermi level back.", "With two or more holes, this defect may have a lower structure than the search found, since the atoms around it can then bond or move in more ways than were tried. So the values that this is likeliest to change aren't given, and the others are for the structures that were found.", "The remaining notes are on the crystal's structure and ground state.", "The crystal lies 44 meV per atom above another structure of this formula, a measured one (COD 4031807) in space group P6_3/mmc."]}, "run_times": {"this_property": ["Our DFT code, r²SCAN single point, 7 runs: from 7 s (10 atoms, 98 k-points) to 81 s (80 atoms, 1 k-point, spin-polarised, charged cell) on 4 vCPUs, summing to 5.5 min.", "Our DFT code, HSE06 single point with band energies (10 atoms, 98 k-points, bands at 3 k-points): 50 s on 16 vCPUs (AMD EPYC).", "Our DFT code, r²SCAN single point with band energies (10 atoms, 196 k-points, bands at 4 k-points): 9 s on 4 vCPUs (AMD EPYC).", "Our DFT code, r²SCAN DFPT Γ-point phonons, permittivity and Born charges with their ground state (10 atoms, 5×5×5 k-mesh, further k-points of its own for the field's response): 31 s on 16 vCPUs (AMD EPYC).", "pydefect, finite-size charge corrections, 21 runs: 2 to 3 s each on 4 vCPUs (AMD EPYC), summing to 44 s.", "Its runs, timed or not, include those on the perfect crystal, and any on an element, but not those behind its hull of competing phases."]}}